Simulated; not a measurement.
{"formula": "Na3Co(CO3)(PO4)", "space_group": "P2_1", "property": "dielectric response", "method": {"name": "r²SCAN+U (U = 2.3 eV on Co) finite displacements for the vibrations and the Born charges, by forces and Berry phases, and HSE06 perturbation theory for the electronic permittivity, at 0 K, in its magnetic order and averaged over that order's domains", "program": "dft", "known_error": "In our tests of this method on magnetic insulators in which HSE06 gave a value, most of them with a U, the electronic permittivity was typically 5% from the measured one (12 crystals, whose mean errors reached 10%), and the static one typically 7% (15, many measured at room temperature, whose mean errors reached 21%)."}, "notes": ["Perturbation theory here doesn't take r²SCAN with spin, so the electronic permittivity is HSE06's, on the same structure.", "The indices and the reflectance, at normal incidence, hold well below the gap and above the vibrations, and the polarisability is by Clausius and Mossotti's relation. A single permittivity is a mean over directions, and the single index and the reflectance follow from the mean electronic permittivity. The principal indices are listed lowest first, and the birefringence is their spread.", "Tensors have x along a and y in the plane of a and b, and a Born tensor is that of the atom at its site's listed position, with a row for each direction of the field. An element's sites are numbered in the structure's order.", "The listed frequencies are harmonic, at Γ and transverse, with each degenerate set given once. Stability away from Γ wasn't calculated.", "The static permittivity is for a cell that keeps its shape, so it leaves out any part from a piezoelectric strain.", "The remaining notes are on the crystal's structure and ground state.", "In our tests on oxides, the gap in r²SCAN with a U missed measured ones by 0.5 eV on average, and was about as often too wide as too narrow.", "r²SCAN+U can choose the wrong magnetic order, or give one to a crystal that really has none.", "With a U, an order of the d orbitals can distort a crystal far more than it really does."], "structure": {"cell": {"a": 5.103, "b": 6.612, "c": 8.879, "beta": 90.35}, "sites": [["Na", "2a", 0.2327, 0, 0.0814], ["Na", "2a", 0.2494, 0.2514, 0.7364], ["Na", "2a", 0.2487, 0.7469, 0.7364], ["Co", "2a", 0.2176, 0.5035, 0.3561], ["C", "2a", 0.2723, 0.4997, 0.0624], ["P", "2a", 0.2969, 0.9994, 0.4135], ["O", "2a", 0.0483, 0.5031, 0.1293], ["O", "2a", 0.1613, 0.9973, 0.5671], ["O", "2a", 0.2198, 0.1859, 0.3187], ["O", "2a", 0.2226, 0.8132, 0.3166], ["O", "2a", 0.2834, 0.4991, 0.9181], ["O", "2a", 0.4024, 0.4984, 0.5598], ["O", "2a", 0.4828, 0.4965, 0.1431]], "relaxed_in": "r²SCAN+U (U = 2.3 eV on Co)", "starting_structure": "a calculated one from the Materials Project"}, "values": {"static_permittivity": 6.76, "electronic_permittivity": 2.49, "ionic_permittivity": 4.27, "refractive_index": 1.58, "principal_refractive_indices": [1.546, 1.581, 1.607], "birefringence": 0.061, "reflectance_below_the_gap": 0.05, "electronic_polarisability_Å3_per_formula_unit": 11.9, "static_permittivity_tensor": [[7.33, 0, -0.62], [0, 6.74, 0], [-0.62, 0, 6.22]], "electronic_permittivity_tensor": [[2.5, 0, 0], [0, 2.39, 0], [0, 0, 2.58]], "born_charges_e": [{"site": "Na1", "mean": 1.08, "tensor": [[1.09, 0, 0.02], [0, 1.0, 0], [0, 0, 1.15]]}, {"site": "Na2", "mean": 1.11, "tensor": [[1.17, 0.03, -0.01], [0.02, 1.06, -0.01], [0.01, 0.04, 1.11]]}, {"site": "Na3", "mean": 1.11, "tensor": [[1.18, -0.03, -0.01], [-0.01, 1.05, 0.01], [0.02, -0.04, 1.11]]}, {"site": "Co", "mean": 2.25, "tensor": [[1.95, -0.03, 0.13], [-0.01, 2.42, 0.02], [-0.12, 0.03, 2.38]]}, {"site": "C", "mean": 2.03, "tensor": [[2.58, -0.05, -0.02], [-0.07, 0.26, 0], [-0.05, 0, 3.26]]}, {"site": "P", "mean": 3.4, "tensor": [[3.44, -0.05, -0.37], [0.01, 3.58, 0.02], [0.35, -0.01, 3.19]]}, {"site": "O1", "mean": -1.41, "tensor": [[-1.88, 0.02, 0.39], [0.04, -0.7, -0.04], [0.42, -0.02, -1.65]]}, {"site": "O2", "mean": -1.67, "tensor": [[-1.95, 0.03, 0.82], [-0.02, -1.15, 0.02], [0.51, 0, -1.91]]}, {"site": "O3", "mean": -1.69, "tensor": [[-1.19, 0.19, -0.09], [0.27, -2.43, 0.45], [-0.18, 0.43, -1.43]]}, {"site": "O4", "mean": -1.69, "tensor": [[-1.17, -0.16, -0.08], [-0.26, -2.45, -0.46], [-0.17, -0.45, -1.44]]}, {"site": "O5", "mean": -1.44, "tensor": [[-1.02, 0, 0.08], [0.01, -0.73, -0.01], [0.07, 0, -2.58]]}, {"site": "O6", "mean": -1.67, "tensor": [[-2.39, -0.01, -0.43], [0.03, -1.16, 0.01], [-0.48, -0.01, -1.47]]}, {"site": "O7", "mean": -1.42, "tensor": [[-1.81, 0.03, -0.42], [0, -0.74, 0.02], [-0.39, 0, -1.71]]}], "infrared_active_frequencies_cm-1": [66, 94, 102, 102, 106, 108, 117, 122, 127, 132, 134, 144, 150, 156, 158, 164, 167, 169, 172, 173, 190, 191, 197, 199, 205, 210, 214, 220, 220, 230, 231, 232, 234, 247, 262, 267, 270, 276, 278, 287, 289, 295, 298, 313, 317, 396, 410, 474, 478, 533, 564, 569, 574, 620, 621, 687, 690, 719, 724, 855, 862, 949, 951, 998, 1004, 1015, 1019, 1051, 1087, 1088, 1105, 1419, 1431, 1477, 1538], "permittivity_that_each_adds": [0.0, 0.0, 0.36, 0.01, 0.0, 0.04, 0.06, 0.01, 0.07, 0.0, 0.07, 0.0, 0.04, 0.0, 0.01, 0.07, 0.13, 0.01, 1.09, 0.0, 0.0, 0.06, 0.06, 0.1, 0.01, 0.0, 0.15, 0.01, 0.03, 0.01, 0.0, 0.0, 0.21, 0.12, 0.0, 0.11, 0.02, 0.0, 0.24, 0.01, 0.23, 0.07, 0.17, 0.1, 0.02, 0.0, 0.0, 0.0, 0.02, 0.04, 0.01, 0.02, 0.0, 0.04, 0.0, 0.0, 0.0, 0.01, 0.0, 0.01, 0.0, 0.01, 0.0, 0.01, 0.1, 0.1, 0.0, 0.0, 0.0, 0.0, 0.09, 0.05, 0.0, 0.0, 0.06], "other_optical_frequencies_cm-1": [], "highest_polar_longitudinal_frequency_cm-1": 1594}, "ground_state": {"method": "r²SCAN+U", "program": "dft", "energy_above_hull_meV_per_atom": 0, "magnetic_order": "antiferromagnetic"}, "notes_on_the_results": {"notes": ["Of the 4.27 that the ions add to the mean permittivity, 1.09 comes from the vibration at 172 cm⁻¹ (kinetic energy 67% Na and 28% O) and 0.36 from that at 102 cm⁻¹ (80% Na and 13% O). The polar vibrations' mean frequency, weighted by what each adds and taken over inverse squares, is 183 cm⁻¹.", "The lowest optical vibration's kinetic energy is 64% Na and 27% O, and the highest one's 71% C and 28% O.", "A comparison in PBEsol, with a U of 3.32 eV on Co, on the crystal relaxed again, gave no result. One of its runs stopped before its end. That relaxation, and any run in PBEsol with phonons or Berry phases, count in this record's times, but not in its values.", "The remaining notes are on the crystal's structure and ground state.", "The crystal's structure is within 0.1 Å of space group P2_1/m.", "The crystal's relaxation began in space group P2_1/m with 26 atoms in the primitive cell, and didn't keep that symmetry."]}, "run_times": {"this_property": ["r²SCAN+U finite-difference Γ-point phonons with their ground state (52 atoms, 16 k-points, spin-polarised): 3.5 h on 16 vCPUs (AMD EPYC).", "r²SCAN+U single point with Berry-phase polarisation, 157 runs (52 atoms, 3×3×3 k-mesh, spin-polarised): 49 to 87 s each on 16 vCPUs, summing to 3.0 h.", "HSE06 single point (52 atoms, 8 k-points, spin-polarised): 25 min on 16 vCPUs (AMD EPYC).", "HSE06 DFPT permittivity and Born charges with their ground state (52 atoms, 8 k-points, further k-points of its own for the field's response, spin-polarised): 12 min on 32 vCPUs (AMD EPYC).", "PBEsol+U single point, 2 runs (52 atoms, 16 k-points, spin-polarised): 28 to 36 s each on 16 vCPUs (AMD EPYC).", "PBEsol+U search for the lowest filling of the orbitals (52 atoms, 8 k-points, spin-polarised, light settings): 4.7 min on 16 vCPUs (AMD EPYC).", "PBEsol+U relaxation, 2 runs (52 atoms, spin-polarised): 79 s (16 k-points, 10 steps) and 1.7 min (72 k-points, 2 steps) on 16 vCPUs (AMD EPYC).", "PBEsol+U single point with band energies, 2 runs (52 atoms, 72 k-points, spin-polarised): 2.1 min (bands at 46 k-points) and 3.6 min (bands at 95 k-points) on 16 vCPUs (AMD EPYC).", "PBEsol+U DFPT Γ-point phonons, permittivity and Born charges with their ground state, unfinished (52 atoms, 3×3×3 k-mesh, spin-polarised): 10 h on 16 vCPUs (AMD EPYC).", "Together these used 280 vCPU-hours."]}}